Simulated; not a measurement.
{"title": "Selective deposition: binding and first reactions of HfCp(NMe₂)₃ [(cyclopentadienyl)tris(dimethylamido)hafnium] on α-cristobalite SiO₂(101) with 4.9 NH₂ per nm²", "notation": "A star marks what is bound to the surface. Cp is cyclopentadienyl and NMe₂ is dimethylamido.", "series": [{"series": "Selective deposition: HfCp(NMe₂)₃ [(cyclopentadienyl)tris(dimethylamido)hafnium] on each surface", "what_changes": "the surface"}, {"series": "Selective deposition: each precursor on α-cristobalite SiO₂(101) with 4.9 NH₂ per nm²", "what_changes": "the precursor"}], "method": {"slab": "The slab was cut from the bulk crystal, with two sheets of tetrahedra. Its lowest layers are held at the bulk's places, and their cut bonds are capped with H. Its top was annealed with the learned potential PET-MAD-S 1.6, and r²SCAN+rVV10 then chose among several forms. For this record DFT relaxed all but the 40 held atoms of the slab's 120 (Si₃₂N₈H₂₄O₅₆), in a periodic cell of 12.86 by 12.86 Å at 99° (1.63 nm²) that is 30 Å high.", "dft": "Plane-wave PAW DFT, with a cutoff of 540 eV (around which the plane waves fade out), the Γ point alone, Gaussian smearing of 0.01 eV and a dipole correction. Each gas is one molecule in a box, at the same cutoff. Structures were converged on r²SCAN+rVV10's own forces, to 0.03 eV/Å unless a doubt says otherwise, by our optimiser, in which a learned potential only chooses the next point. Each energy is then a single point with a search for lower electronic states, magnetic ones included. The values in HSE06-D3(BJ), optB88-vdW, rev-vdW-DF2 and ωB97M-V are such single points on r²SCAN+rVV10's structures, and not those methods' own minima or saddles.", "search_for_poses": "Poses of the whole molecule were proposed by the learned potential PET-MAD-S 1.6.0 and another learned potential, from 240 starts and by brief heating. DFT relaxed 7 of the lowest. The bound state is the lowest that stayed whole, of those and of the reactions' own starts, and a lower one may exist.", "search_for_reactions": "The sorts of reaction were chosen by rule, from the molecule's groups and the face's sites. Each was searched with the potential PET-MAD (PET-MAD-S 1.6, learned from r²SCAN without spin), with D3(BJ) added, from many docked starts at a few sites of each kind and from the lowest poses, by climbing from half-made bonds and by driving them. A second search with a learned potential proposed further paths. DFT followed the likeliest paths of the likeliest sorts, going by their tops and by how firmly their products are held. A product is its own path's, and a lower one may lie at another site. A saddle has a negative curvature in DFT, and was followed down on both sides. No barrier was searched for between the gas, the bound state and a path's own start. A lower path, or another reaction altogether, may exist.", "warnings": "The optimiser's points go through the program's interface for dynamics, which can warn of a trajectory's energy whenever the search jumps to an unrelated structure. A real change of electronic state at a given structure shows against its single point, and is then listed as a doubt.", "states": "All of these are r²SCAN+rVV10's, unless a key names another method. An atom's number is its place in the cell, and a bonded neighbour is any atom within about 1.3 times the sum of the covalent radii, which at a saddle can be a mere contact. Energies count from the surface before the step, with any arriving gas far away. An imaginary wavenumber is from DFT's curvature along a direction that the optimiser's model gave, so its size is a lower limit. A slab's gap and edges are those of the whole thin slab at its k-points, surface states and underside included, so they aren't the material's own. Where a molecule has no bound empty level, its LUMO is a state of its box. The dipole is the whole cell's, and is positive where its positive end is on top. Lists of vibrations hold the other atoms still, and so can give a smaller imaginary one. Positions are those of the molecule and the atoms that hold it, with the vacuum along +z."}, "known_errors": ["This method's transition states missed our check against measurements: r²SCAN+rVV10 put 18 of 19, mostly of small molecules on silicon and metals, lower against the gas than experiments do, and was off by 0.38 eV on average (76% of their mean size, or 3.7 decades in a rate at 250 °C), and rev-vdW-DF2 by 0.30 eV (59%). A second check judged r²SCAN+rVV10's mean errors by pass marks that we fixed beforehand. Its measurements are mostly of small molecules, and its desorptions mostly of weakly bound ones, near 200 K. The 55 free-energy barriers to desorption from metals were 22% off, mostly too high, which passes, but is no better than guessing one value for all (rev-vdW-DF2 was 30% off, mostly too low, and misses). Without Au and Ag r²SCAN+rVV10's error is 32%, which would miss. The 31 on bare oxides and graphite were 18% off, which passes (rev-vdW-DF2 was 29% off, and misses). The 20 prefactors of desorption were 1.5 decades off, mostly too high, which only just passes, but is no better than guessing one value for all. The 16 free-energy barriers to a first reaction on metals were 26% off, mostly too low, which misses (rev-vdW-DF2 was 26% off, mostly too low, and misses). The 14 free-energy barriers to a layer's decomposition on metals were 51% off, mostly too high, which misses, and is no better than guessing one value for all (rev-vdW-DF2 was 50% off, and misses). The worst was four times too high, in a perfect layer that left its fragments no free site, and 3 more layers gave no value. The 10 chances that a precursor reacts at a collision were 4.2 decades off, too high in 8, which misses, and is no better than guessing one value for all (rev-vdW-DF2 was 4.0 decades off, too high in 8, and misses). About half of those references are our estimates from the dose that saturates a face, whereas the calculation is for its best site. The 12 chances that H₂ or CH₄ reacts at a collision with a metal were 1.6 decades off, too high in 12, which passes (rev-vdW-DF2 was 1.0 decades off, too high in 10, and passes). The 43 full layers' densities were 27% off, which misses. On metals the outcome was right for 42 of 43 molecules that react on heating, and 18 of 27 that leave whole, which misses. Another 5 of its slowest cases hadn't ended. No rate was checked for a precursor of Mo, Ru or Hf, on a native oxide, or for any precursor on a layer.", "In r²SCAN+rVV10, 39 bound states moved by 0.02 eV on average (1% of the binding), and by 0.2 eV at most. The tops of 34 fastest reactions moved by 0.11 eV (11% of the barrier): four were lower by 0.1 to 0.5 eV, and three were higher, the worst by 0.8 and 1.2 eV. Once a slower reaction's top fell by 0.5 eV, which made it the fastest. Both searches share their potentials and their rules for sites, so they can miss the same path.", "Outside the rates, energies are electronic ones, extrapolated to no smearing, with no zero-point, thermal or entropy terms and no spin–orbit coupling. They hold for this slab and coverage, and the slab's size wasn't varied for this case.", "The face is one ideal slab, without steps, defects or impurities other than any that its description names, and it carries one such molecule in each cell.", "These are calculated steps on ideal slabs, and no forecast of whether or where a film grows, even where the methods agree. A rule that we built on such steps called 22 of 50 published cases of selective deposition rightly (44%), where always saying “no selectivity” gets 25.", "The aminated cristobalite slab isn't in its lowest form. The values here count from the slab as it was prepared, unless they say otherwise. We didn't test whether a state has taken a lower form."], "doubts": ["Some of these results are doubtful; see the notes after them."], "binding": {"value": {"quantity": "adsorption energy, which is negative where it binds. With its sign turned it's the barrier to desorption, if none lies in the way of adsorption", "eV": {"r²SCAN+rVV10": -0.91, "HSE06-D3(BJ)": -0.95, "optB88-vdW": -1.08, "rev-vdW-DF2": -0.77, "ωB97M-V": -0.98}, "agreement": "The slab's 5 methods with dispersion agree on the sign, and span 0.31 eV, or 34% of r²SCAN+rVV10's value."}, "relaxed_poses_above_the_lowest_in_r²SCAN+rVV10_eV": "0.00, 0.00, 0.01, 0.04, 0.07, 0.07, 0.10. These are the relaxations' own energies, before any search for a lower magnetic state.", "held_by": "1 hydrogen bond between its N and the face's H", "shortest_distances_Å": {"its N to the face's H": 2.22}, "states": {"the surface alone": {"bonded_neighbours_Å": {"H117": "N109 1.01"}, "bader_charges_e": {"H117": 0.39}, "gap_eV": {"r²SCAN+rVV10": 5.43, "HSE06-D3(BJ)": 6.09}, "band_edges_from_the_vacuum_eV": {"r²SCAN+rVV10": {"highest_filled": -5.94, "lowest_empty": -0.5}, "HSE06-D3(BJ)": {"highest_filled": -6.7, "lowest_empty": -0.61}}, "dipole_e_Å": 1.29}, "the free molecule": {"bonded_neighbours_Å": {"Hf121": "N151 2.04, N133 2.04, N142 2.05, C125 2.51, C124 2.53, C126 2.54, C122 2.55, C123 2.56", "N142": "C141 1.44, C143 1.45, Hf121 2.05"}, "bader_charges_e": {"Hf121": 2.35, "N142": -1.26}, "homo_lumo_gap_eV": {"r²SCAN+rVV10": 3.76, "HSE06-D3(BJ)": 4.56}}, "the bound molecule": {"bonded_neighbours_Å": {"H117": "N109 1.02", "Hf121": "N133 2.04, N142 2.05, N151 2.06, C122 2.50, C123 2.52, C126 2.53, C124 2.55, C125 2.57", "N142": "C143 1.45, C141 1.46, Hf121 2.05"}, "bader_charges_e": {"H117": 0.41, "Hf121": 2.35, "N142": -1.26, "sum over the atoms from the gas": 0.02}, "gap_eV": {"r²SCAN+rVV10": 3.86, "HSE06-D3(BJ)": 4.46}, "dipole_e_Å": 1.25}}, "vibrations": {"method": "r²SCAN+rVV10, harmonic, with imaginary wavenumbers written as negative", "moving_atoms": "C11H23HfN3", "zero_point_energy_less_the_reactants_eV": 0.04, "wavenumbers_per_cm": [3260, 3225, 3214, 3204, 3199, 3119, 3109, 3086, 3085, 3065, 3043, 3001, 2974, 2962, 2961, 2953, 2950, 2936, 2930, 2926, 2920, 2918, 2908, 1508, 1507, 1505, 1490, 1488, 1487, 1482, 1477, 1472, 1470, 1464, 1462, 1461, 1458, 1452, 1451, 1449, 1428, 1425, 1422, 1388, 1382, 1280, 1274, 1269, 1267, 1171, 1159, 1156, 1152, 1148, 1148, 1145, 1101, 1101, 1097, 1083, 1080, 1076, 1073, 1069, 1033, 1031, 984, 970, 959, 914, 901, 863, 860, 815, 808, 799, 635, 633, 530, 527, 525, 345, 334, 325, 315, 302, 295, 283, 267, 252, 251, 247, 240, 222, 212, 210, 202, 195, 175, 133, 115, 111, 101, 95, 88, 79, 64, 60, 50, 44, 33, 23, 18, 16]}, "positions_Å": "N109 4.87 11.50 14.29; H117 5.48 11.73 15.07; Hf121 6.11 13.37 17.46; C122 6.31 15.86 17.57; C123 7.44 15.42 16.83; C124 6.97 14.90 15.60; C125 5.56 15.02 15.57; C126 5.15 15.61 16.79; H127 6.33 16.30 18.56; H128 8.46 15.46 17.16; H129 7.58 14.51 14.80; H130 4.92 14.72 14.75; H131 4.14 15.83 17.09; C132 8.04 12.49 19.79; N133 6.82 13.14 19.35; C134 6.19 13.85 20.44; H135 8.77 13.21 20.18; H136 7.84 11.76 20.59; H137 8.50 11.96 18.95; H138 5.25 14.32 20.11; H139 5.93 13.18 21.27; H140 6.83 14.65 20.85; C141 6.78 10.53 16.98; N142 7.15 11.86 16.53; C143 8.20 11.78 15.54; H144 5.99 10.56 17.74; H145 6.42 9.90 16.15; H146 7.65 10.01 17.43; H147 7.87 11.25 14.64; H148 8.53 12.76 15.24; H149 9.07 11.23 15.94; C150 3.03 13.00 16.87; N151 4.18 12.72 17.70; C152 3.78 11.86 18.80; H153 2.26 13.58 17.41; H154 3.30 13.56 15.97; H155 2.54 12.08 16.53; H156 4.62 11.66 19.47; H157 3.38 10.90 18.44; H158 2.98 12.33 19.40"}, "reactions": [{"sort": "exchange of its NMe₂ with the face's N–H", "equation": "N–H* + HfCp(NMe₂)₃ → N–Hf(C₅H₅)(NMe₂)₂* + HNMe₂", "reacting_bonds": {"where_the_path's_search_began": "at an NH₂ bonded to one Si, with that group's own hydrogen", "bonds_to_form": ["H120–N142", "Hf121–N112"], "bonds_to_break": ["N112–H120"], "bonds_free_to_break_or_stay": ["Hf121–N142"]}, "outcome": "One saddle was found on the path. The product has a lower form, which a learned potential found and DFT relaxed, and the way to it wasn't calculated.", "values": [{"quantity": "barrier, from the bound molecule to the highest saddle", "eV": {"r²SCAN+rVV10": 0.55, "HSE06-D3(BJ)": 0.58, "optB88-vdW": 0.62, "rev-vdW-DF2": 0.61, "ωB97M-V": 0.62}, "agreement": "The slab's 5 methods with dispersion span 0.07 eV, or 13% of r²SCAN+rVV10's value."}, {"quantity": "energy of the highest saddle, from the reactants apart", "eV": {"r²SCAN+rVV10": -0.36, "HSE06-D3(BJ)": -0.37, "optB88-vdW": -0.47, "rev-vdW-DF2": -0.16, "ωB97M-V": -0.36}, "agreement": "The slab's 5 methods with dispersion agree on the sign, and span 0.31 eV, or 86% of r²SCAN+rVV10's value."}, {"quantity": "reaction energy with all the products on the surface, from the reactants apart", "eV": {"r²SCAN+rVV10": -0.9, "HSE06-D3(BJ)": -0.93, "optB88-vdW": -0.99, "rev-vdW-DF2": -0.64, "ωB97M-V": -1.07}, "agreement": "The slab's 5 methods with dispersion agree on the sign, and span 0.43 eV, or 48% of r²SCAN+rVV10's value."}, {"quantity": "reaction energy with the by-product in the gas, from the reactants apart", "eV": {"r²SCAN+rVV10": -0.64, "HSE06-D3(BJ)": -0.77, "optB88-vdW": -0.73, "rev-vdW-DF2": -0.51, "ωB97M-V": -0.73}, "agreement": "The slab's 5 methods with dispersion agree on the sign, and span 0.26 eV, or 41% of r²SCAN+rVV10's value."}, {"quantity": "the same, with the product in its settled form", "eV": {"r²SCAN+rVV10": -0.74, "HSE06-D3(BJ)": -0.9, "optB88-vdW": -0.86, "rev-vdW-DF2": -0.63, "ωB97M-V": -0.84}, "agreement": "The slab's 5 methods with dispersion agree on the sign, and span 0.27 eV, or 36% of r²SCAN+rVV10's value."}, {"quantity": "desorption energy of the by-product, which includes the surface's relaxation afterwards, with no barrier searched for", "eV": {"r²SCAN+rVV10": 0.26, "HSE06-D3(BJ)": 0.15, "optB88-vdW": 0.26, "rev-vdW-DF2": 0.13, "ωB97M-V": 0.34}, "agreement": "The slab's 5 methods with dispersion agree on the sign, and span 0.21 eV, or 81% of r²SCAN+rVV10's value."}], "states": [{"state": "the path's start", "is": "a minimum", "energy_eV": -0.74, "lengths_Å": {"H120–N142": 2.39, "Hf121–N112": 2.86, "N112–H120": 1.01, "Hf121–N142": 2.09}, "bonded_neighbours_Å": {"N112": "H120 1.01, H116 1.02, Si84 1.72", "H120": "N112 1.01", "Hf121": "N133 2.06, N151 2.06, N142 2.09, C124 2.52, C123 2.54, C125 2.55, C122 2.59, C126 2.60", "N142": "C141 1.45, C143 1.45, Hf121 2.09"}, "bader_charges_e": {"N112": -1.61, "H120": 0.41, "Hf121": 2.39, "N142": -1.26, "sum over the atoms from the gas": -0.01}, "gap_eV": {"r²SCAN+rVV10": 3.48, "HSE06-D3(BJ)": 4.09}, "dipole_e_Å": 0.71}, {"state": "the saddle", "is": "a saddle", "energy_eV": -0.36, "lengths_Å": {"H120–N142": 1.36, "Hf121–N112": 2.47, "N112–H120": 1.25, "Hf121–N142": 2.27}, "angles_deg": {"N112–H120–N142": 150, "Hf121–N142–H120": 75, "H120–N112–Hf121": 69, "N142–Hf121–N112": 64}, "imaginary_wavenumber_per_cm": 1077, "bonded_neighbours_Å": {"N112": "H116 1.02, H120 1.25, Si84 1.70, Hf121 2.47", "H120": "N112 1.25, N142 1.36, Hf121 2.32", "Hf121": "N151 2.03, N133 2.08, N142 2.27, N112 2.47, H120 2.32, C124 2.49, C123 2.51, C125 2.52, C122 2.56, C126 2.57, C152 2.80", "N142": "H120 1.36, C141 1.46, C143 1.46, Hf121 2.27"}, "bader_charges_e": {"N112": -1.76, "H120": 0.49, "Hf121": 2.4, "N142": -1.23}, "gap_eV": {"r²SCAN+rVV10": 3.3, "HSE06-D3(BJ)": 4.09}, "dipole_e_Å": 0.92}, {"state": "the path's end", "is": "a minimum", "energy_eV": -0.9, "lengths_Å": {"H120–N142": 1.02, "Hf121–N112": 2.23, "N112–H120": 2.06, "Hf121–N142": 2.49}, "bonded_neighbours_Å": {"N112": "H116 1.02, Si84 1.69, Hf121 2.23", "H120": "N142 1.02", "Hf121": "N151 2.04, N133 2.12, N112 2.23, N142 2.49, C125 2.51, C124 2.51, C123 2.52, C126 2.55, C122 2.55, C152 2.84", "N142": "H120 1.02, C143 1.47, C141 1.48, Hf121 2.49"}, "bader_charges_e": {"N112": -1.84, "H120": 0.42, "Hf121": 2.41, "N142": -1.12}, "gap_eV": {"r²SCAN+rVV10": 3.3, "HSE06-D3(BJ)": 3.94}, "dipole_e_Å": 0.9}, {"state": "the surface after the step", "is": "a minimum", "lengths_Å": {"Hf121–N112": 2.06}, "bonded_neighbours_Å": {"N112": "H116 1.03, Si84 1.70, Hf121 2.06", "Hf121": "N151 2.04, N133 2.04, N112 2.06, C125 2.48, C124 2.50, C123 2.54, C126 2.54, C122 2.57"}, "bader_charges_e": {"N112": -1.81, "Hf121": 2.38}, "gap_eV": {"r²SCAN+rVV10": 3.83, "HSE06-D3(BJ)": 4.38}, "band_edges_from_the_vacuum_eV": {"r²SCAN+rVV10": {"highest_filled": -4.56, "lowest_empty": -0.72}, "HSE06-D3(BJ)": {"highest_filled": -5.14, "lowest_empty": -0.77}}, "dipole_e_Å": 1.15}, {"state": "the leaving gas", "is": "a molecule of C₂H₇N", "lengths_Å": {"H120–N142": 1.01}, "bonded_neighbours_Å": {"H120": "N142 1.01", "N142": "H120 1.01, C141 1.45, C143 1.45"}, "bader_charges_e": {"H120": 0.34, "N142": -1.03}, "homo_lumo_gap_eV": {"r²SCAN+rVV10": 5.15, "HSE06-D3(BJ)": 5.6}}, {"state": "the settled product", "bonded_neighbours_Å": {"N112": "H116 1.02, Si84 1.69, Hf121 2.08", "Hf121": "N151 2.02, N133 2.04, N112 2.08, C125 2.49, C124 2.52, C126 2.52, C123 2.54, C122 2.55, C152 2.84"}, "bader_charges_e": {"N112": -1.83, "Hf121": 2.38}, "gap_eV": {"r²SCAN+rVV10": 3.87, "HSE06-D3(BJ)": 4.36}, "dipole_e_Å": 1.22}], "vibrations_at_its_top": {"method": "r²SCAN+rVV10, harmonic, with imaginary wavenumbers written as negative", "moving_atoms": "C11H25HfN4", "zero_point_energy_less_the_reactants_eV": -0.03, "wavenumbers_per_cm": [3457, 3244, 3232, 3227, 3217, 3205, 3110, 3108, 3106, 3091, 3073, 3007, 3006, 3002, 2984, 2964, 2944, 2938, 2935, 2931, 2917, 2915, 2893, 2885, 1642, 1534, 1512, 1509, 1503, 1495, 1492, 1486, 1483, 1479, 1476, 1471, 1466, 1465, 1464, 1455, 1452, 1445, 1442, 1427, 1422, 1417, 1393, 1385, 1283, 1276, 1260, 1253, 1176, 1163, 1161, 1149, 1149, 1146, 1134, 1103, 1100, 1090, 1087, 1083, 1077, 1071, 1069, 1041, 1037, 1033, 976, 953, 946, 939, 914, 864, 860, 841, 827, 817, 770, 657, 637, 630, 524, 523, 518, 459, 373, 356, 337, 311, 309, 305, 299, 291, 273, 270, 262, 249, 244, 239, 229, 217, 210, 188, 170, 166, 154, 138, 131, 120, 118, 102, 89, 83, 66, 62, 57, 46, 31, 26, -1071]}, "positions_Å": {"the saddle": "Si84 -0.28 5.93 12.87; N112 -0.50 5.40 14.47; H116 -1.40 4.92 14.56; H120 0.45 4.95 15.15; Hf121 -0.28 6.59 16.62; C122 -1.17 8.95 16.17; C123 -0.37 9.00 17.34; C124 0.96 8.72 16.95; C125 0.98 8.49 15.56; C126 -0.35 8.64 15.07; H127 -2.23 9.15 16.12; H128 -0.71 9.18 18.35; H129 1.82 8.67 17.62; H130 1.85 8.26 14.96; H131 -0.67 8.54 14.05; C132 1.50 6.27 19.11; N133 0.15 6.17 18.61; C134 -0.77 6.24 19.72; H135 1.66 7.21 19.68; H136 1.75 5.45 19.80; H137 2.23 6.26 18.30; H138 -0.59 5.43 20.45; H139 -0.67 7.18 20.29; H140 -1.80 6.16 19.38; C141 1.56 3.92 16.99; N142 1.35 5.09 16.15; C143 2.61 5.47 15.51; H144 0.67 3.70 17.58; H145 1.81 3.04 16.38; H146 2.38 4.07 17.70; H147 3.12 4.60 15.10; H148 2.42 6.16 14.68; H149 3.30 5.96 16.22; C150 -3.52 6.67 17.25; N151 -2.23 6.11 16.93; C152 -2.26 4.66 17.06; H153 -4.31 6.32 16.57; H154 -3.84 6.39 18.27; H155 -3.49 7.76 17.21; H156 -1.27 4.22 16.86; H157 -2.96 4.20 16.34; H158 -2.54 4.34 18.08", "the surface after the step": "Si84 -0.28 5.92 12.83; N112 -0.64 5.40 14.40; H116 -1.57 4.96 14.38; Hf121 -0.41 6.30 16.25; C122 -1.08 8.78 16.22; C123 -0.35 8.55 17.42; C124 0.98 8.21 17.06; C125 1.06 8.21 15.65; C126 -0.21 8.57 15.13; H127 -2.11 9.08 16.15; H128 -0.74 8.62 18.42; H129 1.77 7.97 17.75; H130 1.93 7.96 15.06; H131 -0.48 8.66 14.09; C132 1.88 4.24 16.51; N133 0.85 5.00 17.18; C134 0.97 4.92 18.62; H135 2.89 4.59 16.77; H136 1.83 3.17 16.79; H137 1.76 4.30 15.43; H138 0.90 3.88 18.98; H139 1.94 5.31 18.98; H140 0.18 5.49 19.11; C150 -3.22 6.71 17.84; N151 -2.17 5.95 17.21; C152 -2.46 4.52 17.32; H153 -4.20 6.53 17.37; H154 -3.33 6.44 18.90; H155 -3.02 7.78 17.79; H156 -1.70 3.92 16.82; H157 -3.43 4.28 16.87; H158 -2.50 4.20 18.37"}}, {"sort": "exchange of its C₅H₅ with the face's N–H", "equation": "N–H* + HfCp(NMe₂)₃ → N–Hf(NMe₂)₃* + CpH", "reacting_bonds": {"where_the_path's_search_began": "at an NH₂ bonded to one Si, with that group's own hydrogen", "bonds_to_form": ["H117–C126", "Hf121–N109"], "bonds_to_break": ["N109–H117"], "bonds_free_to_break_or_stay": ["Hf121–C122", "Hf121–C123", "Hf121–C124", "Hf121–C125", "Hf121–C126"]}, "outcome": "One saddle was found on the path. Another proposed path has a saddle 0.20 eV lower in r²SCAN+rVV10, but was passed over, as its product was poorer or its other stages higher or not found.", "doubts": ["Some of these results are doubtful; see the notes after them."], "values": [{"quantity": "barrier, from the bound molecule to the highest saddle", "eV": {"r²SCAN+rVV10": 1.7, "HSE06-D3(BJ)": 1.74, "optB88-vdW": 1.61, "rev-vdW-DF2": 1.64, "ωB97M-V": 1.93}, "agreement": "The slab's 5 methods with dispersion span 0.32 eV, or 19% of r²SCAN+rVV10's value."}, {"quantity": "energy of the highest saddle, from the reactants apart", "eV": {"r²SCAN+rVV10": 0.79, "HSE06-D3(BJ)": 0.79, "optB88-vdW": 0.53, "rev-vdW-DF2": 0.88, "ωB97M-V": 0.95}, "agreement": "The slab's 5 methods with dispersion agree on the sign, and span 0.42 eV, or 53% of r²SCAN+rVV10's value."}, {"quantity": "reaction energy with all the products on the surface, from the reactants apart", "eV": {"r²SCAN+rVV10": -0.27, "HSE06-D3(BJ)": -0.45, "optB88-vdW": -0.66, "rev-vdW-DF2": -0.21, "ωB97M-V": -0.33}, "agreement": "The slab's 5 methods with dispersion agree on the sign, and span 0.45 eV, or 167% of r²SCAN+rVV10's value."}, {"quantity": "reaction energy with the by-product in the gas, from the reactants apart", "eV": {"r²SCAN+rVV10": 0.18, "HSE06-D3(BJ)": 0.01, "optB88-vdW": -0.12, "rev-vdW-DF2": 0.16, "ωB97M-V": 0.14}, "agreement": "The slab's 5 methods with dispersion disagree on the sign, and span 0.30 eV, or 167% of r²SCAN+rVV10's value."}, {"quantity": "desorption energy of the by-product, which includes the surface's relaxation afterwards, with no barrier searched for", "eV": {"r²SCAN+rVV10": 0.45, "HSE06-D3(BJ)": 0.46, "optB88-vdW": 0.54, "rev-vdW-DF2": 0.37, "ωB97M-V": 0.48}, "agreement": "The slab's 5 methods with dispersion agree on the sign, and span 0.17 eV, or 38% of r²SCAN+rVV10's value."}], "notes": ["Where two minima follow each other on the path, the saddle between them wasn't located. They can differ in conformation or in bonding."], "states": [{"state": "the saddle", "is": "a saddle", "energy_eV": 0.79, "lengths_Å": {"H117–C126": 1.26, "Hf121–N109": 2.25, "N109–H117": 1.55, "Hf121–C122": 3.45, "Hf121–C123": 2.84, "Hf121–C124": 2.75, "Hf121–C125": 3.35, "Hf121–C126": 3.66}, "angles_deg": {"N109–H117–C126": 167, "Hf121–C126–H117": 45, "H117–N109–Hf121": 98, "C122–Hf121–N109": 64, "C123–Hf121–N109": 86, "C124–Hf121–N109": 86, "C125–Hf121–N109": 64, "C126–Hf121–N109": 50}, "imaginary_wavenumber_per_cm": 581, "bonded_neighbours_Å": {"N109": "H113 1.03, Si81 1.71, Hf121 2.25", "H117": "C126 1.26", "Hf121": "N142 2.02, N151 2.04, N133 2.09, N109 2.25, C124 2.75, C123 2.84", "C122": "H127 1.08, C123 1.38, C126 1.45", "C123": "H128 1.08, C122 1.38, C124 1.45, Hf121 2.84", "C124": "H129 1.08, C125 1.38, C123 1.45, Hf121 2.75", "C125": "H130 1.08, C124 1.38, C126 1.45", "C126": "H131 1.08, H117 1.26, C125 1.45, C122 1.45"}, "bader_charges_e": {"N109": -1.76, "H117": 0.3, "Hf121": 2.43, "C122": -0.06, "C123": -0.14, "C124": -0.18, "C125": -0.06, "C126": -0.17}, "gap_eV": {"r²SCAN+rVV10": 3.3, "HSE06-D3(BJ)": 4.16}, "dipole_e_Å": 0.92}, {"state": "the path's end", "is": "a minimum", "energy_eV": -0.27, "lengths_Å": {"H117–C126": 1.1, "Hf121–N109": 2.06, "N109–H117": 2.88, "Hf121–C122": 5.11, "Hf121–C123": 5.31, "Hf121–C124": 4.49, "Hf121–C125": 3.63, "Hf121–C126": 4.04}, "bonded_neighbours_Å": {"N109": "H113 1.03, Si81 1.70, Hf121 2.06", "H117": "C126 1.10", "Hf121": "N142 2.02, N133 2.04, N151 2.04, N109 2.06", "C122": "H127 1.08, C123 1.35, C126 1.49", "C123": "H128 1.08, C122 1.35, C124 1.46", "C124": "H129 1.08, C125 1.35, C123 1.46", "C125": "H130 1.08, C124 1.35, C126 1.49", "C126": "H131 1.10, H117 1.10, C125 1.49, C122 1.49"}, "bader_charges_e": {"N109": -1.83, "H117": 0.06, "Hf121": 2.43, "C122": -0.06, "C123": -0.05, "C124": -0.05, "C125": -0.06, "C126": -0.01}, "gap_eV": {"r²SCAN+rVV10": 3.13, "HSE06-D3(BJ)": 4.13}, "dipole_e_Å": 1.17}, {"state": "the surface after the step", "is": "a minimum", "lengths_Å": {"Hf121–N109": 2.07}, "bonded_neighbours_Å": {"N109": "H113 1.02, Si81 1.69, Hf121 2.07", "Hf121": "N151 2.02, N133 2.02, N142 2.03, N109 2.07"}, "bader_charges_e": {"N109": -1.84, "Hf121": 2.42}, "gap_eV": {"r²SCAN+rVV10": 4.15, "HSE06-D3(BJ)": 4.65}, "band_edges_from_the_vacuum_eV": {"r²SCAN+rVV10": {"highest_filled": -4.83, "lowest_empty": -0.68}, "HSE06-D3(BJ)": {"highest_filled": -5.45, "lowest_empty": -0.8}}, "dipole_e_Å": 1.18}], "notes_on_the_results": {"doubts": ["Intermediate 1 lies 0.80 eV above the path's start. No path up to it was converged, so a higher saddle may lie there."]}}], "rates": {"about": "Rates are by transition-state theory, from each named method's energies on r²SCAN+rVV10's structures, with a value for each temperature. The spread is the range of the methods' logarithms. rev-vdW-DF2 and optB88-vdW are close kin, so their agreement shows little. Gases are ideal, with their translation, rigid rotation, symmetry number and spin. Calculated vibrations are r²SCAN+rVV10's harmonic ones, of the whole molecule and of the surface's light atoms that it engages. A small imaginary one counts as real, and any under 50 cm⁻¹ is raised to that. Estimated vibrations come from a rule of ours, which turns a gas's rigid motions into soft vibrations and is fitted to calculated ones, so their prefactors are only typical ones. On 919 calculated states, most of them outside that fit, it misses the free energy's thermal part by 12% on average (about 13-fold in a rate at 280 °C), and by far more with bulky ligands, so it's shifted to match a like calculated state where there is one. Every site is taken to cover 0.2 nm², to match the calculated one, to ignore its neighbours and to trap each molecule that strikes it while it's empty. Desorption follows from that by detailed balance. “At once” marks a constant over kT/h, about 10¹³ s⁻¹, where this theory fails and no spread is given. A reaction's rate is how fast an unreacted site is converted for good, if that were its only reaction. A product can fall back until its by-product leaves, or until a further step uses it up, which is assumed to take a second. Only the time that a site spends unreacted is counted, so a rate can exceed that step's. The rate includes the wait for a molecule, so it can't exceed the collisions, and methods that all reach that limit may still differ on the barrier. Tunnelling, other conformers and a weakly bound molecule's free gliding are left out, so the spread isn't the whole error. These are single steps on an ideal face, and not rates of growth.", "celsius": [150, 250, 350, 450], "gas_pressure_Pa": 10, "log10_collisions_with_a_site_per_second": [4.1, 4.1, 4.0, 4.0], "the_whole_molecule": {"vibrations": "calculated", "entropy_of_adsorption_J_per_mol_K_at_250_C_and_1_bar": -209, "desorption": {"log10_prefactor_per_second_at_250_C": 18.8, "arrhenius_activation_energy_eV_at_250_C": {"r²SCAN+rVV10": 0.79, "rev-vdW-DF2": 0.65, "optB88-vdW": 0.96, "HSE06-D3(BJ)": 0.83, "ωB97M-V": 0.86}, "log10_rate_constant_per_second": {"r²SCAN+rVV10": [9.4, 11.2, 12.4, "at once"], "rev-vdW-DF2": [11.1, 12.6, "at once", "at once"], "optB88-vdW": [7.3, 9.5, 11.0, 12.0], "HSE06-D3(BJ)": [8.9, 10.8, 12.1, 13.0], "ωB97M-V": [8.6, 10.6, 11.9, 12.8], "spread": [3.8, 3.1, null, null]}}, "log10_share_of_sites_taken_if_it_did_not_react": {"r²SCAN+rVV10": [-5.3, -7.1, -8.4, -9.2], "rev-vdW-DF2": [-6.9, -8.5, -9.5, -10.2], "optB88-vdW": [-3.2, -5.5, -7.0, -8.0], "HSE06-D3(BJ)": [-4.7, -6.7, -8.0, -8.9], "ωB97M-V": [-4.5, -6.5, -7.8, -8.8], "spread": [3.7, 3.0, 2.5, 2.2]}}, "reactions": [{"equation": "N–H* + HfCp(NMe₂)₃ → N–Hf(C₅H₅)(NMe₂)₂* + HNMe₂", "vibrations": "calculated", "over_its_transition_state_from_the_bound_molecule": {"log10_prefactor_per_second_at_250_C": 10.8, "arrhenius_activation_energy_eV_at_250_C": {"r²SCAN+rVV10": 0.44, "rev-vdW-DF2": 0.5, "optB88-vdW": 0.51, "HSE06-D3(BJ)": 0.48, "ωB97M-V": 0.52}, "log10_rate_constant_per_second": {"r²SCAN+rVV10": [5.5, 6.5, 7.2, 7.7], "rev-vdW-DF2": [4.8, 5.9, 6.7, 7.3], "optB88-vdW": [4.7, 5.8, 6.6, 7.2], "HSE06-D3(BJ)": [5.1, 6.2, 6.9, 7.4], "ωB97M-V": [4.6, 5.8, 6.6, 7.2], "spread": [0.9, 0.7, 0.6, 0.5]}}, "log10_reverse_rate_constant_per_second": {"r²SCAN+rVV10": [8.7, 9.6, 10.2, 10.6], "rev-vdW-DF2": [9.4, 10.2, 10.7, 11.0], "optB88-vdW": [8.8, 9.7, 10.3, 10.7], "HSE06-D3(BJ)": [8.5, 9.4, 10.0, 10.5], "ωB97M-V": [6.6, 7.9, 8.7, 9.4], "spread": [2.8, 2.3, 2.0, 1.6]}, "desorption_of_its_by_product": "at once", "log10_chance_that_a_colliding_molecule_reacts_before_it_leaves": {"r²SCAN+rVV10": [-3.9, -4.7, -5.2, -5.5], "rev-vdW-DF2": [-6.3, -6.6, -6.8, -6.9], "optB88-vdW": [-2.6, -3.7, -4.4, -4.8], "HSE06-D3(BJ)": [-3.8, -4.6, -5.2, -5.5], "ωB97M-V": [-3.9, -4.7, -5.2, -5.6], "spread": [3.7, 2.9, 2.4, 2.1]}, "log10_rate_per_site_per_second_if_it_were_the_only_reaction": {"r²SCAN+rVV10": [0.3, -0.6, -1.2, -1.5], "rev-vdW-DF2": [-2.1, -2.5, -2.8, -2.9], "optB88-vdW": [1.5, 0.4, -0.3, -0.8], "HSE06-D3(BJ)": [0.3, -0.6, -1.1, -1.5], "ωB97M-V": [0.2, -0.7, -1.2, -1.6], "spread": [3.6, 2.9, 2.5, 2.1]}}, {"equation": "N–H* + HfCp(NMe₂)₃ → N–Hf(NMe₂)₃* + CpH", "vibrations": "calculated and estimated", "over_its_transition_state_from_the_bound_molecule": {"log10_prefactor_per_second_at_250_C": 10.8, "log10_rate_constant_per_second": {"r²SCAN+rVV10": [-8.3, -4.6, -2.2, -0.4], "rev-vdW-DF2": [-7.6, -4.1, -1.7, 0.0], "optB88-vdW": [-7.2, -3.8, -1.4, 0.3], "HSE06-D3(BJ)": [-8.7, -5.0, -2.5, -0.6], "ωB97M-V": [-11.0, -6.8, -4.0, -1.9], "spread": [3.8, 3.0, 2.6, 2.2]}}, "log10_rate_per_site_per_second_if_it_were_the_only_reaction": {"r²SCAN+rVV10": [-13.5, -11.7, -10.5, -9.6], "rev-vdW-DF2": [-14.5, -12.5, -11.2, -10.2], "optB88-vdW": [-10.4, -9.2, -8.4, -7.8], "HSE06-D3(BJ)": [-13.5, -11.7, -10.5, -9.6], "ωB97M-V": [-15.4, -13.3, -11.8, -10.7], "spread": [5.0, 4.1, 3.4, 2.9]}}]}, "notes_on_the_results": {"doubts": ["Its top sheet keeps the crystal's tilts. In r²SCAN+rVV10 another pattern of tilts is lower, by 9 meV for each NH₂."]}, "run_times": ["placing of the adsorbate's starts, by geometry alone: 10 s on 4 vCPUs (AMD EPYC).", "relaxations with a learned potential, and not DFT, 2 runs (158 atoms): 1 to 63 s each on one shared H100.", "anneals by molecular dynamics, and relaxations with a learned potential, and not DFT, 3 runs (147 to 158 atoms): 40 to 70 s each on one shared H100.", "search for poses with the learned potential PET-MAD-S 1.6.0 and D3 (158 atoms): 2,451 s on 16 vCPUs (AMD EPYC).", "r²SCAN+rVV10 relaxation, with the learned potential PET-MAD choosing the steps, 15 runs (120 to 158 atoms): 65 to 486 s each on 16 vCPUs (AMD EPYC, Intel Xeon).", "r²SCAN+rVV10 single point, with a search for lower electronic states, 16 runs (120 to 158 atoms): 57 to 326 s each on 16 vCPUs (AMD EPYC, Intel Xeon).", "r²SCAN+rVV10 relaxation of a molecule in the DFT code, with the learned potential PET-MAD choosing the steps (38 atoms): 79 s on 16 vCPUs (AMD EPYC).", "r²SCAN+rVV10 single point of a molecule in the DFT code, with a search for lower electronic states (38 atoms): 49 s on 16 vCPUs (AMD EPYC).", "search for the step's paths with the learned potential PET-MAD and D3(BJ), 2 runs (158 atoms): 5,931 to 6,968 s each on 16 vCPUs (Intel Xeon).", "first guesses at the step's saddles with the learned potential PET-MAD and D3(BJ), 2 runs (158 atoms): 464 to 631 s each on 16 vCPUs (AMD EPYC, Intel Xeon).", "searches for saddles and their ends with a learned potential, and not DFT, 6 runs (158 atoms): 28 to 269 s each on one shared H100.", "turning groups about their bonds, with no energies, 2 runs: 4 s each on 4 vCPUs (AMD EPYC).", "checks of the proposed structures with the learned potential PET-MAD and D3(BJ), 2 runs (158 atoms): 431 to 682 s each on 8 vCPUs (AMD EPYC).", "r²SCAN+rVV10 search for saddles and their ends in the DFT code, with the learned potential PET-MAD choosing the steps, 2 runs (158 atoms): 949 to 2,753 s each on 32 vCPUs (AMD EPYC, Intel Xeon).", "r²SCAN+rVV10 relaxation of a molecule in the DFT code, with the learned potential PET-MAD choosing the steps, 2 runs (10 to 11 atoms): 25 to 50 s each on 8 vCPUs (Intel Xeon).", "r²SCAN+rVV10 single point of a molecule in the DFT code, with a search for lower electronic states, 2 runs (10 to 11 atoms): 25 to 323 s each on 8 vCPUs (AMD EPYC, Intel Xeon).", "rev-vdW-DF2 single point, with a search for lower electronic states, 3 runs (120 to 158 atoms): 40 to 224 s each on 16 vCPUs (AMD EPYC, Intel Xeon).", "optB88-vdW single point, with a search for lower electronic states, 3 runs (120 to 158 atoms): 50 to 82 s each on 16 vCPUs (AMD EPYC).", "HSE06-D3(BJ) single point, with a search for lower electronic states, 3 runs (120 to 158 atoms): 200 to 436 s each on 16 vCPUs (AMD EPYC, Intel Xeon).", "ωB97M-V single point, with a search for lower electronic states, 3 runs (120 to 158 atoms): 622 to 3,100 s each on 16 vCPUs (Intel Xeon).", "rev-vdW-DF2 single point of a molecule in the DFT code, with a search for lower electronic states (38 atoms): 27 s on 16 vCPUs (AMD EPYC).", "optB88-vdW single point of a molecule in the DFT code, with a search for lower electronic states (38 atoms): 33 s on 16 vCPUs (AMD EPYC).", "HSE06-D3(BJ) single point of a molecule in the DFT code, with a search for lower electronic states (38 atoms): 15 s on one H200.", "ωB97M-V single point of a molecule in the DFT code, with a search for lower electronic states (38 atoms): 43 s on one H200.", "rev-vdW-DF2 single point of a molecule in the DFT code, with a search for lower electronic states, 2 runs (10 to 11 atoms): 25 to 92 s each on 8 vCPUs (AMD EPYC, Intel Xeon).", "optB88-vdW single point of a molecule in the DFT code, with a search for lower electronic states, 2 runs (10 to 11 atoms): 25 to 93 s each on 8 vCPUs (AMD EPYC, Intel Xeon).", "HSE06-D3(BJ) single point of a molecule in the DFT code, with a search for lower electronic states, 2 runs (10 to 11 atoms): 31 to 105 s each on 8 vCPUs (AMD EPYC, Intel Xeon).", "ωB97M-V single point of a molecule in the DFT code, with a search for lower electronic states, 2 runs (10 to 11 atoms): 63 to 268 s each on 8 vCPUs (AMD EPYC, Intel Xeon).", "rev-vdW-DF2 single points on 4 structures in the DFT code, with a search for lower electronic states, 2 runs (158 atoms): 258 to 341 s each on 16 vCPUs (AMD EPYC, Intel Xeon).", "optB88-vdW single points on 4 structures in the DFT code, with a search for lower electronic states, 2 runs (158 atoms): 278 to 490 s each on 16 vCPUs (Intel Xeon).", "HSE06-D3(BJ) single points on 4 structures in the DFT code, with a search for lower electronic states, 2 runs (158 atoms): 1,100 to 1,717 s each on 16 vCPUs (AMD EPYC).", "ωB97M-V single points on 4 structures in the DFT code, with a search for lower electronic states (158 atoms): 6,627 s on 16 vCPUs (Intel Xeon).", "r²SCAN+rVV10 search for saddles and their ends in the DFT code, with the learned potential PET-MAD choosing the steps, 2 runs (158 atoms): 560 to 692 s each on 16 vCPUs (AMD EPYC, Intel Xeon).", "a run of the DFT code that needed more memory (158 atoms): 1,551 s on 16 vCPUs (AMD EPYC).", "ωB97M-V single points on 4 structures in the DFT code, with a search for lower electronic states (158 atoms): 5,975 s on 32 vCPUs (Intel Xeon).", "r²SCAN+rVV10 force constants by finite differences in the DFT code, 14 runs (38 to 158 atoms): 993 to 3,318 s each on 16 vCPUs (AMD EPYC, Intel Xeon).", "r²SCAN+rVV10 force constants by finite differences in the DFT code (10 atoms): 538 s on 8 vCPUs (Intel Xeon)."]}